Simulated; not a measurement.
{"formula": "La2AuInSe5", "space_group": "Cmc2_1", "property": "spin–orbit splittings at the band edges", "method": {"name": "r²SCAN with spin–orbit coupling", "program": "dft", "known_error": "In our tests on 11 semiconductors with no atom heavier than tellurium, r²SCAN's split-off energies were typically 5% under the measured ones (in Carrier and Wei, arXiv:cond-mat/0403409), while its gaps are usually too narrow, and its spin splittings have had only one test against measurement (Sakano et al., arXiv:1205.3005)."}, "notes": ["The bands, and so the gap, were made self-consistent with spin–orbit coupling, with no atom moved.", "Coordinates of k are in the reciprocal axes of the conventional cell.", "The remaining notes are on the crystal's structure and ground state.", "The gap in r²SCAN+rVV10 is typically 20 to 30% too narrow, by our tests."], "values": {"r²SCAN_gap_without_the_coupling_eV": 1.15, "r²SCAN_gap_with_the_coupling_eV": 1.1, "valence_top_at": "near k = (0.01, 0.02, 0)", "conduction_bottom_at": "Γ", "valence_spin_splitting_meV": 8, "valence_spin_splitting_coefficient_α_eV_Å": 0.38, "conduction_spin_splitting_meV": 0, "conduction_spin_splitting_coefficient_α_eV_Å": 0.12}, "structure": {"cell": {"a": 4.25, "b": 18.264, "c": 12.067}, "sites": [["La", "4a", 0, 0.1193, 0], ["La", "4a", 0, 0.1191, 0.3812], ["Au", "4a", 0, 0.2515, 0.5942], ["In", "4a", 0, 0.4105, 0.2094], ["Se", "4a", 0, 0.035, 0.614], ["Se", "4a", 0, 0.3034, 0.3505], ["Se", "4a", 0, 0.3116, 0.0287], ["Se", "4a", 0, 0.3705, 0.692], ["Se", "4a", 0, 0.4926, 0.3982]], "relaxed_in": "r²SCAN+rVV10", "starting_structure": "a calculated one from the Alexandria database"}, "ground_state": {"method": "r²SCAN+rVV10", "program": "dft", "energy_above_hull_meV_per_atom": 73, "magnetic_order": "none"}, "notes_on_the_results": {"notes": ["Without the coupling, the valence edge at Γ has three levels within 228 meV. With it, the second pair of levels there lies 98 meV lower than the first, and the third 274 meV lower. The closest fit to one threefold level has a split-off energy of 116 meV, with the reverse of the coupling's sign in p orbitals. That doesn't count as a value, since unrelated levels can fit an energy so far under their spread by chance.", "Without the coupling, the conduction edge isn't a threefold level that lies clear of the other bands, so it gets no split-off energy.", "Spins at the valence edge: the band's two branches lie 7.7 meV apart. The edge lies 0.012 Å⁻¹ from Γ, where time reversal makes them meet, and 1.8 meV higher than the band there. Near Γ they part by 2αk, with a linear coefficient α of 0.38 eV Å along [1 0 0] and next to nothing across it. The spins keep mostly to one axis, along [0 1 0]. Their component along it makes up 100% of their squared length, with each direction of k weighted by its splitting squared. Rashba's pattern makes up 49% of the spins' squared length, with the same weights.", "Spins at the conduction edge: the band's two branches lie within 1 meV of each other. Near Γ they part by 2αk, with a linear coefficient α of 0.12 eV Å along [1 0 0], 0.08 along [0 1 0], and next to nothing at right angles to both. The spins turn the opposite way to k as k goes round the point, in Dresselhaus's pattern. Their component along any one axis makes up at most 70% of their squared length, with each direction of k weighted by its splitting squared. Rashba's pattern makes up 4% of the spins' squared length, with the same weights."]}, "run_times": {"this_property": ["r²SCAN single point, 2 runs (18 atoms): 22 s (24 k-points) and 31 s (80 k-points) on 4 vCPUs (AMD EPYC).", "r²SCAN single point with band energies (18 atoms, 24 k-points, bands at 48 k-points): 21 s on 16 vCPUs (AMD EPYC).", "r²SCAN single point with band energies (18 atoms, 24 k-points, bands at 4 k-points): 21 s on 4 vCPUs (AMD EPYC).", "r²SCAN+SOC single point with band energies (18 atoms, 24 k-points, with a search for the band edges over many further k-points): 2.8 min on 16 vCPUs (AMD EPYC).", "Together these used 55 vCPU-minutes."]}}